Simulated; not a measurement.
{"formula": "Sr2CuAg2", "space_group": "C2/m", "property": "plasma frequency and Fermi velocity", "method": {"name": "r²SCAN", "program": "The DFT code and BoltzTraP2 26.3.1", "known_error": "In our tests on 28 metals, its plasma frequencies missed the measured ones by 13% in the median and were mostly too high, most of all in the magnets Fe and FeSn, at 1.7 and 2.6 times the measured."}, "notes": ["BoltzTraP2 interpolated the bands from 614 irreducible k-points. The sums over the Fermi surface are at 300 K, without spin–orbit coupling. The plasma frequency is Drude's, unscreened. All electrons are taken to have one mean free path λ, which isn't calculated. Correlations that make electrons heavier are left out."], "values": {"plasma_frequency_eV": 3.51, "rms_fermi_velocity_1e5_m_per_s": 5.1, "resistivity_times_mean_free_path_1e-16_ohm_m2": 23.0, "lowest_plasma_frequency_eV": 3.22, "highest_plasma_frequency_eV": 3.93, "resistivity_times_mean_free_path_along_best_axis_1e-16_ohm_m2": 20.1, "resistivity_times_mean_free_path_along_worst_axis_1e-16_ohm_m2": 26.5}, "structure": {"cell": {"a": 11.578, "b": 4.469, "c": 11.877, "beta": 117.23}, "sites": [["Sr", "4i", 0.0884, 0, 0.3887], ["Sr", "4i", 0.3062, 0, 0.8578], ["Cu", "4i", 0.4166, 0, 0.1786], ["Ag", "4i", 0.0515, 0, 0.9152], ["Ag", "4i", 0.3785, 0, 0.3814]], "relaxed_in": "r²SCAN", "starting_structure": "a calculated one from the Alexandria database"}, "ground_state": {"method": "r²SCAN", "program": "dft", "energy_above_hull_meV_per_atom": 41, "magnetic_order": "none"}, "notes_on_the_results": {"notes": ["The plasma frequency is 3.93 eV at 10° from c, 3.35 along b and 3.22 at 10° from the normal to the bc plane, with a root mean square of 3.51. On their own k-mesh, these sums have 0.50 states per eV and atom at the Fermi level.", "The resistivity times λ is 20.1 × 10⁻¹⁶ Ω m² along c, 23.1 along b and 26.5 normal to the bc plane, with a harmonic mean of 23.0."]}, "run_times": {"this_property": ["r²SCAN single point with band energies, 5 runs (10 atoms, 200 k-points): from 14 s (bands at 82 k-points) to 43 s (bands at 614 k-points) on 16 vCPUs (AMD EPYC), summing to 2.5 min.", "BoltzTraP2, band interpolation and Boltzmann transport, 3 runs (10 atoms, 6 bands): from 5 s (82 irreducible k-points) to 6 s (614 irreducible k-points) on 4 vCPUs (AMD EPYC), summing to 16 s.", "Together these used 41 vCPU-minutes."]}}